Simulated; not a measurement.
{"formula": "LaCuBN", "space_group": "P4/nmm", "property": "Bader charges", "method": {"name": "r²SCAN, with Bader's analysis of the density", "program": "our DFT code", "known_error": "In our tests on over 100 crystals, our DFT code's and VASP's mean charges of an element differed by 0.01 e in the median, and by about 0.3 e at most, in perchlorates, where our DFT code's match a calculation with all the electrons."}, "notes": ["A Bader charge is not an oxidation state: in a salt it's usually smaller, and in an alloy it also counts how the atoms share the space.", "Our own script averages the atoms' charges, and gives any maximum of the density on a bond between two like atoms of a non-metal or metalloid to those atoms.", "Electrons between the atoms, as in an electride, count as an atom's unless the density has a maximum there."], "values": {"mean_charges_e": {"La": 1.71, "Cu": -0.06, "B": 0.43, "N": -2.07}, "mean_basin_volumes_Å3": {"La": 19.1, "Cu": 13.0, "B": 7.9, "N": 14.5}}, "structure": {"origin_choice": 2, "cell": {"a": 3.727, "c": 7.839}, "sites": [["La", "2c", 0.25, 0.25, 0.3285], ["Cu", "2a", 0.75, 0.25, 0], ["B", "2c", 0.25, 0.25, 0.8353], ["N", "2c", 0.25, 0.25, 0.6528]], "relaxed_in": "r²SCAN", "starting_structure": "a calculated one from the Alexandria database"}, "ground_state": {"method": "r²SCAN", "program": "our DFT code", "energy_above_hull_meV_per_atom": 103, "magnetic_order": "none"}, "run_times": {"this_property": ["Our DFT code, r²SCAN single point with Bader charges (8 atoms, 784 k-points): 24 s on 4 vCPUs (Intel Xeon)."]}}